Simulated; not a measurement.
{"formula": "Ag2Cr2O7", "space_group": "P-1", "property": "pair of antisites", "of": {"defect": "Ag and Cr on each other's sites", "charge": 0}, "method": {"name": "r²SCAN supercell, relaxed in a fixed cell", "program": "dft", "known_error": "It wasn't checked against measurement; in our tests larger cells changed it by up to 0.52 eV, and may change it by more where the two atoms aren't neighbours or leave their sites."}, "notes": ["Two nearby atoms of unlike elements, from among Ag and Cr, were exchanged in a supercell of 110 atoms that repeats every 10.7 Å, and all atoms were relaxed in the fixed cell.", "Only the neutral defect was calculated, though in a crystal with a gap a charged one may cost less.", "An element's sites are numbered in the order in which the structure lists them.", "The remaining notes are on the crystal's structure and ground state.", "The gap in r²SCAN is typically 20 to 30% too narrow, by our tests."], "structure": {"cell": {"a": 6.529, "b": 6.843, "c": 7.091, "alpha": 91.83, "beta": 112.16, "gamma": 94.39}, "sites": [["Ag", "2i", 0.2327, 0.1306, 0.4544], ["Ag", "2i", 0.2549, 0.6505, 0.181], ["Cr", "2i", 0.2555, 0.1594, 0.9809], ["Cr", "2i", 0.3, 0.6559, 0.6852], ["O", "2i", 0.0463, 0.6394, 0.6637], ["O", "2i", 0.1278, 0.3508, -0.0031], ["O", "2i", 0.1666, 0.0674, 0.7485], ["O", "2i", 0.231, 0.0016, 0.1398], ["O", "2i", 0.343, 0.7955, 0.5174], ["O", "2i", 0.3882, 0.4424, 0.6659], ["O", "2i", 0.4609, 0.7566, 0.9358]], "relaxed_in": "r²SCAN", "starting_structure": "a measured one from the Crystallography Open Database"}, "values": {"energy_to_exchange_two_nearby_atoms_eV": 3.89}, "ground_state": {"method": "r²SCAN", "program": "dft", "energy_above_hull_meV_per_atom": 0, "magnetic_order": "none"}, "notes_on_the_results": {"notes": ["The cheapest pair is Ag1–Cr2 (3.83 Å), whose exchange takes 3.89 eV.", "The mean distance to the atoms that were nearest to each site goes from 2.41 to 1.89 Å with Cr on Ag1's site (5 O, which end at 1.63 to 1.99 Å) and from 1.66 to 2.42 Å with Ag on Cr2's site (4 O, which end at 2.08 to 3.14 Å). Those atoms are each site's nearest before the swap, and needn't be so afterwards. The distances that shorten by 0.4 Å or more, to under 3.6 Å, are 1 Cr–O from 2.48 to 1.63 Å, 1 Cr–O from 3.17 to 1.67 Å, 2 Cr–O from 2.44 to 1.94 Å, 2 Ag–O from 2.70 to 2.14 Å, 1 Ag–Ag from 3.47 to 3.05 Å, 1 Cr–O from 2.68 to 2.20 Å and 25 more, which may include new bonds. In all, 1 Cr and 5 O move by 0.6 to 1.4 Å.", "The exchanged atoms' moments: Cr +1.3 μB, against +0.0 on its own site. Each is counted in a sphere whose size follows the atom's shortest bond, so part of a change can come from that. The crystal's gap in r²SCAN is 1.46 eV, and the swap leaves 1.0 electrons in it, about 0.5 eV above the valence band, and 3.0 empty states in it, about 0.8 eV above the valence band (from 0.5 to 1.1 eV in this cell). Further empty levels lie down to about 0.2 eV under the conduction band, and further filled levels lie up to about 0.2 eV above the valence band.", "A learned potential (PET-OMat) gave DFT its first guesses. It also pushed the atoms around this pair to look for other minima, and the lowest that it reached in that way led DFT to the form that counts. Also relaxed: Ag1–Cr2 (3.83 Å) from its first guess, 0.21 eV higher; Ag1–Cr2 (3.76 Å), 0.21 eV higher; Ag2–Cr2 (3.57 Å) from its first guess, 0.53 eV higher; Ag2–Cr2 (3.57 Å) from a pushed guess, 0.62 eV higher; Ag1–Cr1 (3.85 Å), 1.16 eV higher; Ag1–Cr1 (3.68 Å), 1.43 eV higher. Further pairs were relaxed only with that potential, which puts Ag2–Cr1 (3.93 Å), Ag2–Cr1 (3.80 Å), Ag2–Cr2 (3.64 Å) and 4 more higher, though it can misrank them, but can't rule out Ag2–Cr1 (3.61 Å)."]}, "run_times": {"this_property": ["The learned potential PET-OMat, relaxations of a supercell with an antisite pair (110 atoms, 13 defect positions): 6.3 min on 16 vCPUs (AMD EPYC).", "r²SCAN relaxation in a fixed cell, 17 runs (110 atoms, 8 k-points): from 2.5 min (11 steps) to 8.7 min (spin-polarised, 15 steps) on 16 vCPUs, summing to 77 min.", "r²SCAN single point, 12 runs: from 12 s (22 atoms, 60 k-points) to 5.4 min (110 atoms, 12 k-points, spin-polarised) on 16 vCPUs (AMD EPYC), summing to 31 min.", "r²SCAN single point (22 atoms, 40 k-points): 16 s on 4 vCPUs (AMD EPYC).", "Together these used 30 vCPU-hours.", "Its runs, timed or not, include those on the perfect crystal."]}}